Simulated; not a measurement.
{"formula": "Rb2MoI2Cl4", "space_group": "I4/mmm", "property": "refractive index and optical absorption", "method": {"name": "r²SCAN+U+rVV10 by independent particles, moved to HSE06's gap, without excitons, local fields, phonons or spin–orbit coupling", "program": "dft", "known_error": "We have no test on magnets, and in our tests on 54 other crystals with direct gaps over 1.2 eV, it missed the refractive index measured below the gap by 3% on average."}, "notes": ["In a magnet one shift for all transitions is crude, and those within an ion's own shell, which colour many such crystals, are missing. If p, d or f levels of I form a band edge, spin–orbit coupling mixes them, which can brighten a weak or forbidden transition, though not one that parity forbids, and can shrink the spread between polarisations.", "Spin–orbit coupling, which is left out, may change the gap and this spectrum.", "The onsets share the error of HSE06's gap. In our one test on a magnet of a 4d or 5d metal HSE06's gap was about 2 eV wider than the measured one, and in 44 magnetic insulators of 3d metals it missed by 0.7 eV on average.", "The remaining notes are on the crystal's structure and ground state.", "r²SCAN+U+rVV10 can choose the wrong magnetic order, or give one to a crystal that really has none."], "caution": "Some of these results are doubtful; see the notes after them.", "values": {"refractive_index_at_long_wavelengths": 1.99, "electronic_permittivity": 3.97, "refractive_index_at_589_nm": 2.1, "refractive_index_at_589_nm_by_polarisation": {"across c": 2.06, "along c": 2.19}, "birefringence_at_long_wavelengths": 0.098, "birefringence_at_589_nm": 0.132, "abbe_number": null, "onset_of_direct_absorption_at_1_per_μm_eV": 2.99, "onset_above_band_gap_eV": 1.62, "onset_of_direct_absorption_at_10_per_μm_eV": 3.05, "direct_absorption_at_589_nm_per_μm": 0.24, "efficiency_of_an_ideal_solar_cell_0.5_μm_thick_by_direct_absorption_percent": 6.9}, "structure": {"cell": {"a": 7.385, "c": 10.691}, "sites": [["Rb", "4d", 0, 0.5, 0.25], ["Mo", "2a", 0, 0, 0], ["I", "4e", 0, 0, 0.2622], ["Cl", "8h", 0.2282, 0.2282, 0]], "relaxed_in": "r²SCAN+U+rVV10 (U = 2.7 eV on Mo)", "starting_structure": "a calculated one, made by putting other elements into a structure from the Materials Project or the Crystallography Open Database and relaxing it with the learned potential PET-OMat"}, "ground_state": {"method": "r²SCAN+U+rVV10", "program": "dft", "energy_above_hull_meV_per_atom": 84, "magnetic_order": "antiferromagnetic"}, "notes_on_the_results": {"notes": ["Every transition is moved up by 0.40 eV, which makes the least direct gap 1.36 eV, as in HSE06. That is also its band gap.", "The transition across r²SCAN+U+rVV10's least direct gap is forbidden or nearly so: its Kane energy 2|p|²/m is under 0.01 eV. The first transition at that point whose mean Kane energy is 1 eV or more lies 1.66 eV higher.", "Direct absorption that is under 1 per μm, but can still matter in a thick piece, begins at the least direct gap of 1.36 eV.", "Some polarisation reaches 1 per μm at 2.98 eV, and at 3.57 eV all of them do, a spread of 0.59 eV. By axis, it is first reached at 2.98 eV across c and 3.57 eV along c.", "Up to 8 eV, the mean ε₂, smoothed by 0.1 eV, has peaks of 1.7 at 3.1 eV, 4.5 at 4.3 eV, 1.8 at 5.5 eV and 2.8 at 6.7 eV.", "Light of 589 nm lies above the direct gap, so the index there is the real part of a complex one, which we haven't tested and which can change fast with the wavelength. The mean index rises by 0.1093 from 656 to 486 nm, for an Abbe number of 10.1, which doesn't count, since the crystal absorbs at or near those wavelengths.", "Sunlight (AM1.5G) offers 34.2 mA/cm² above the band gap of 1.36 eV, of which a film 500 nm thick on a mirror, with no reflection at its front, absorbs 7.3. With only the radiative loss of a perfect absorber with that gap, a film's efficiency would be 6.9%.", "The remaining notes are on the crystal's structure and ground state.", "The crystal's relaxation began in space group Fmmm with 9 atoms in the primitive cell, and ended within 0.03 Å of the higher symmetry of space group I4/mmm.", "The gap in r²SCAN+U+rVV10 may be too narrow, but a U on Mo or W can also open a gap in a crystal that is really a metal."]}, "run_times": {"this_property": ["HSE06 single point with band energies (18 atoms, 18 k-points, bands at 5 k-points, spin-polarised): 1.7 min on 16 vCPUs (Intel Xeon).", "HSE06 single point with band energies (18 atoms, 18 k-points, bands at 5 k-points, spin-polarised): 74 s on 32 vCPUs (Intel Xeon).", "PBEsol+U single point, 2 runs (18 atoms, 4 k-points, spin-polarised): 9 to 13 s each on 4 vCPUs (Intel Xeon).", "PBEsol+U search for the lowest filling of the orbitals (18 atoms, 4 k-points, spin-polarised, light settings): 67 s on 4 vCPUs (Intel Xeon).", "r²SCAN+U+rVV10 single point with independent-particle optics (18 atoms, 64 k-points, 205 bands, k·p interpolation between the k-points, spin-polarised): 1.8 min on 16 vCPUs (Intel Xeon).", "r²SCAN+U+rVV10 single point with independent-particle optics (18 atoms, 64 k-points, 1 k-point for the optics, 40 empty bands, spin-polarised): 77 s on 16 vCPUs (Intel Xeon).", "Together these used 2.0 vCPU-hours."]}}